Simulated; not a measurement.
{"formula": "Ca2Mg2GeSi", "space_group": "P4mm", "property": "point defect", "of": {"defect": "Ca vacancy", "site": ["Ca", "1a", 0, 0, 0]}, "method": {"name": "HSE06 supercell at one k-point, with the atoms held where r²SCAN left them after a search in PBEsol, and corrected for its size", "program": "VASP 6.6.1, with our DFT code for the band gap and the permittivities, and pydefect 0.10.1 for the correction"}, "notes": ["At a charge of 0 or above, the vacancy's holes can bond the anions around it in many ways. So further starting structures brought those anions together, or moved one towards the empty site. The most promising new structures, if any, were also relaxed in r²SCAN, and count where it finds them clearly lower. A still lower one isn't ruled out.", "A shallow level's depth isn't the hybrid's own, since the model takes its mass and permittivity from the study in r²SCAN."], "caution": "Some of these results are doubtful; see the notes after them.", "structure": {"cell": {"a": 4.391, "c": 7.295}, "sites": [["Ca", "1a", 0, 0, 0], ["Ca", "1b", 0.5, 0.5, 0.3086], ["Mg", "2c", 0.5, 0, 0.6554], ["Ge", "1a", 0, 0, 0.4214], ["Si", "1b", 0.5, 0.5, 0.8853]], "relaxed_in": "r²SCAN", "starting_structure": "a calculated one from the Open Quantum Materials Database"}, "values": {"host_band_gap_eV": 0.5, "stable_charges": [0, -1, -2], "transition_levels": [{"charges": "0/-1", "above_valence_band_eV": 0.01, "below_conduction_band_eV": 0.48, "kind": "shallow acceptor"}, {"charges": "-1/-2", "above_valence_band_eV": 0.04, "below_conduction_band_eV": 0.45, "kind": "shallow acceptor"}]}, "ground_state": {"method": "r²SCAN", "program": "our DFT code", "energy_above_hull_meV_per_atom": 24, "magnetic_order": "none"}, "notes_on_the_results": {"notes": ["Charges from +4 to −2 were calculated, in a supercell of 48 atoms whose images lie 11.4 Å apart. There, at one mean-value k-point, away from Γ, VASP relaxed 23 defect structures with PBEsol, and then, with r²SCAN, the best at each charge that the defect held. A relaxation stops, often at its first step in the second functional, once it is predicted to gain under 4 meV more in the first or 8 meV in the second, and that gain is counted. One that runs out of steps may have up to 50 meV left. The size correction (after Kumagai and Oba) uses a static permittivity of 23 to 27 by axis, from our DFT code's perturbation theory with r²SCAN. That functional gives this crystal a direct gap of only 0.32 eV, so the permittivity is a rough one, from a coarse k-mesh that avoids the points of high symmetry. Of two sites it is on the one that is lowest at a charge of −2, by 0.05 eV in PBEsol. Its other charges were started only there, and on another site its levels may differ.", "VASP then ran HSE06 on two of the defect's structures and on the perfect cell, with the atoms held. Those are the states that were stable in r²SCAN or might become so, and the hybrid hasn't tested any other charge. The valence-band top is the perfect cell's highest level, moved by r²SCAN's step from its k-point to the true top, and the gap of 0.5 eV is HSE06's by our DFT code.", "As the Fermi level rises through the gap, the defect's charge goes from 0 to −1, then −2. (0/−1) is shallow: no deeper state of its hole was found, and a hydrogen-like model with a calculated band mass of 0.52 free-electron masses binds it by roughly 0.011 eV. (−1/−2) is shallow: no deeper state of its hole was found, and a hydrogen-like model with a calculated band mass of 0.52 free-electron masses binds it by roughly 0.044 eV. No positive state was found to be stable in the gap.", "Counting from the valence-band top, the study from r²SCAN's energies, in the same gap, has (0/−1) shallow, about 0.011 eV from the valence-band top by a hydrogen-like model; (−1/−2) shallow, about 0.044 eV from the valence-band top by a hydrogen-like model.", "At a charge of −2, its nearest Ge (at first 3.07 Å away) moves about 0.05 Å outwards, its 4 nearest Si (at first 3.22 Å away) move about 0.15 Å outwards, and its 4 nearest Mg (at first 3.34 Å away) move about 0.15 Å inwards.", "In HSE06 some of the charge is in a band at a charge of −1, so that state is left out.", "These further numbers aren't settled. A state at a charge of −1 isn't counted, since some of the charge is in a band. If it is counted, then by HSE06's own states, at −1 and −2, (−1/−2) lies 0.29 eV inside the valence band. The energy of so spread a hole depends on the cell. At its one k-point, the perfect crystal's highest filled level lies 0.60 eV below the valence-band top, and the hole gains up to 0.12 eV by exchange with itself.", "The remaining notes are on the crystal's structure and ground state.", "In r²SCAN, a gap as narrow as this crystal's is often half the real one, or less."], "on_the_method": {"known_error": "This sort of defect wasn't checked systematically, but donors' levels deeper than 0.1 eV were 0.3 eV from measured ones on average, and anion vacancies' 0.5 eV."}}, "run_times": {"this_property": ["Our DFT code, r²SCAN single point (6 atoms, 64 k-points): 7 s on 4 vCPUs (Intel Xeon).", "Our DFT code, HSE06 single point with band energies, 6 runs (6 atoms, 108 k-points): from 31 s (bands at 4 k-points) to 97 s (bands at 6 k-points) on 16 vCPUs, summing to 6.1 min.", "Our DFT code, r²SCAN single point with band energies (6 atoms, 128 k-points, bands at 4 k-points): 9 s on 4 vCPUs (Intel Xeon).", "Our DFT code, r²SCAN DFPT permittivity and Born charges with their ground state (6 atoms, 75 k-points): 3.2 min on 4 vCPUs (Intel Xeon).", "Our DFT code, r²SCAN DFPT Γ-point phonons with their ground state (6 atoms, 75 k-points): 10 min on 4 vCPUs (Intel Xeon).", "pydefect, finite-size charge corrections, 24 runs: 2 to 3 s each on 4 vCPUs, summing to 49 s.", "Its runs, timed or not, include those on the perfect crystal, and the semilocal search for the defect's structures."]}}